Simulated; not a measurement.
{"formula": "ScPd", "space_group": "Pm-3m", "property": "relaxed structure and ground state", "method": {"name": "revPBE", "program": "dft", "in_general": "The crystal is relaxed with density functional theory in a plane-wave PAW code, using revPBE, a GGA functional, with spin. DFT starts from a learned potential's guess (PET-MAD or PET-OMat) where that lies near the starting structure, and from the starting structure too where the guess goes far. A few collinear magnetic orders are tried wherever a moment survives, and the relaxation keeps the starting symmetry unless such an order lowers it. All this is at 0 K, for perfectly ordered crystals, without zero-point energy, spin–orbit coupling, a Hubbard U or long-range dispersion forces."}, "structure": {"cell": {"a": 3.339}, "sites": [["Sc", "1a", 0, 0, 0], ["Pd", "1b", 0.5, 0.5, 0.5]], "relaxed_in": "revPBE", "starting_structure": "a measured one from the Crystallography Open Database", "before_relaxation": {"space_group": "Pm-3m", "cell": {"a": 3.283}, "sites": [["Sc", "1a", 0, 0, 0], ["Pd", "1b", 0.5, 0.5, 0.5]]}}, "values": {"volume_Å3_per_atom": 18.61, "density_g_per_cm3": 6.75, "formation_energy_eV_per_atom": -0.882, "band_gap_eV": 0.0, "magnetic_order": "none"}, "measured": ["Measured at an unlisted temperature: a = 3.283 Å (Transactions of the Metallurgical Society of AIME 224, 1082, 1962; COD 1523179). The relaxed volume is 5.2% larger."], "notes_on_the_results": {"notes": ["Relaxed ScPd: space group Pm-3m, 2 atoms in the primitive cell, 18.61 Å³ per atom, 6.75 g/cm³", "Neighbours: Sc has 8 Pd at 2.89 Å and 6 Sc at 3.34 Å. Pd has 8 Sc at 2.89 Å and 6 Pd at 3.34 Å.", "Formation energy: −0.882 eV per atom, from hcp Sc (space group P6_3/mmc, ferromagnetic in revPBE, unlike the real metal) and fcc Pd (space group Fm-3m, ferromagnetic in revPBE, unlike the real metal).", "Magnetism: no moments. No lower state came from starting with parallel or opposed spins.", "Band gap (revPBE): none, so it is a metal. The density of states at the Fermi level, averaged over about 0.1 eV, is 0.68 per eV per atom."]}, "run_times": {"this_calculation": ["revPBE single point, 9 runs: from 1 s (2 atoms, 256 k-points, spin-polarised) to 7 s (4 atoms, 1,024 k-points, spin-polarised, light settings) on 4 vCPUs (AMD EPYC), summing to 22 s.", "revPBE relaxation, 2 runs (2 atoms): 5 s (2,916 k-points, 5 steps) and 6 s (5,488 k-points, 4 steps) on 4 vCPUs (AMD EPYC).", "revPBE single point with band energies (2 atoms, 1,372 k-points, bands at 204 k-points): 2 s on 4 vCPUs (AMD EPYC).", "Together these used 2.3 vCPU-minutes."]}}